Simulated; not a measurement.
{"formula": "Ag2BeSnSe4", "space_group": "I-42m", "property": "band gap under pressure", "method": {"name": "r²SCAN+rVV10, from cells of slightly less and more volume with the shape and atoms relaxed, at 0 K", "program": "dft", "known_error": "In our tests of r²SCAN on nine mostly stiff crystals without moments, the gap's dE/d ln V was on average 1.0 eV from the measured one and its dE/dP 7 meV per GPa, though a soft crystal's error per GPa can be many times that."}, "notes": ["The remaining notes are on the crystal's structure and ground state.", "The ground state's two gaps alone don't show whether spin–orbit coupling has inverted the bands.", "r²SCAN+rVV10 puts Cu's and Ag's filled d levels too high, so such a compound's gap is typically 0.6 to 1.1 eV too narrow, and can close."], "caution": "Some of these results are doubtful; see the notes after them.", "structure": {"cell": {"a": 5.52, "c": 12.643}, "sites": [["Ag", "4d", 0, 0.5, 0.25], ["Be", "2a", 0, 0, 0], ["Sn", "2b", 0, 0, 0.5], ["Se", "8i", 0.2254, 0.2254, 0.1116]], "relaxed_in": "r²SCAN+rVV10", "starting_structure": "a calculated one, made by putting other elements into a structure from the Materials Project or the Crystallography Open Database and relaxing it with the learned potential PET-OMat"}, "values": {"gap_slope_with_pressure_meV_per_GPa": 21.7, "gap_slope_with_log_volume_eV": -1.29, "least_direct_gap_slope_with_log_volume_eV": -1.29, "hydrostatic_bulk_modulus_GPa": 59.2}, "ground_state": {"method": "r²SCAN+rVV10", "program": "dft", "energy_above_hull_meV_per_atom": 54, "band_gap_eV": 0.16, "band_gap_with_spin_orbit_eV": 0.1, "magnetic_order": "none"}, "notes_on_the_results": {"notes": ["With 1% less and more volume (steps of 0.01 in ln V), and the shape and atoms relaxed, the pressure changes by +0.61 and −0.58 GPa, which is a bulk modulus of 59.2 GPa. Each 1% of volume changes a by 0.39% and c by 0.22%.", "The r²SCAN+rVV10 gap changes by +13 meV when squeezed and by −13 meV when stretched, so dE/d ln V is −1.29 eV and dE/dP is 21.7 meV per GPa.", "The gap stays direct, so the least direct gap has nearly the same slope.", "Spin–orbit coupling may invert the bands, and these values, which leave it out, could then be far off."]}, "run_times": {"this_property": ["r²SCAN+rVV10 relaxation in a fixed cell, 5 runs (8 atoms, 200 k-points): from 7 s (1 step) to 14 s (3 steps) on 16 vCPUs (AMD EPYC), summing to 49 s.", "r²SCAN+rVV10 single point with band energies, 3 runs (8 atoms, 147 k-points, bands at 70 k-points): 21 to 23 s each on 4 vCPUs (AMD EPYC), summing to 65 s.", "Together these used 17 vCPU-minutes."]}}